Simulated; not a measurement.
{"formula": "Sc3Ru3Ge2B", "space_group": "P-62m", "property": "Mössbauer parameters", "of": {"nucleus": "99Ru"}, "method": {"name": "r²SCAN", "program": "dft", "known_error": "In our tests its isomer shifts missed 11 measured ones by 0.06 mm/s on average, of a range of 1.9."}, "notes": ["The parameters are for atoms at rest. Velocities are for the γ ray of 89.4 keV. The coupling is eQVzz, for the excited level's tabulated quadrupole moment Q of +231 mb (Stone, IAEA, INDC(NDS)-0833, 2021).", "The isomer shift is against Ru metal, from the density at the nucleus by a straight line that is fitted to the measured shifts of 11 sites. Four of those are complex ions, which we calculated in salts of our own choice. We haven't compared this nucleus's calculated couplings with measured ones."], "structure": {"cell": {"a": 6.869, "c": 3.272}, "sites": [["Sc", "3f", 0.3756, 0, 0], ["Ru", "3g", 0.7645, 0, 0.5], ["Ge", "2d", "1/3", "2/3", 0.5], ["B", "1a", 0, 0, 0]], "relaxed_in": "r²SCAN", "starting_structure": "a guess, made by putting other elements into another crystal's structure, and relaxing or resizing it with learned potentials"}, "values": {"sites": {"Ru": {"isomer_shift_mm_per_s": -0.3, "quadrupole_coupling_mm_per_s": 0.38, "Vzz_1e21_V_per_m2": 4.89, "asymmetry": 0.75, "Vzz_axis": "along c"}}}, "ground_state": {"method": "r²SCAN", "program": "dft", "energy_above_hull_meV_per_atom": 0, "magnetic_order": "none"}, "notes_on_the_results": {"notes": ["By Löwdin's projections, Ru's d orbitals hold 7.34 electrons, and dxy + dx²−y² − (dxz + dyz)/2 − dz² is +0.02, with z along the axis of Vzz. These counts move charge from anions to cations, so they compare only between sites with like neighbours, and to about 0.03 electron. A positive imbalance makes Vzz more positive, but uneven p orbitals, which aren't counted, often outweigh it."]}, "run_times": {"this_property": ["r²SCAN single point with electric field gradients (9 atoms, 3,600 k-points): 20 s on 16 vCPUs (AMD EPYC).", "r²SCAN single point with electric field gradients (9 atoms, 1,900 k-points): 51 s on 4 vCPUs (AMD EPYC).", "r²SCAN single point (9 atoms, 735 k-points): 45 s on 4 vCPUs (AMD EPYC).", "Together these used 12 vCPU-minutes."]}}